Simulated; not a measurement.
{"formula": "Mg3Cu2Ga3", "space_group": "Cmcm", "property": "orbital make-up of the electronic states", "method": {"name": "r²SCAN, with Löwdin's projections of the states", "program": "our DFT code", "known_error": "In our tests on 61 crystals, our DFT code and VASP agreed within 0.05 eV on a centre and 1 point on a share nine times in ten, but another choice of orbitals often changes a share by 10 to 60% of itself, and typically moves a centre by 0.1 eV, or by 0.3 for an early metal's d and 0.7 for a metal's p."}, "notes": ["Our DFT code projects the states on free atoms' orbitals, made orthogonal by Löwdin's method, and our own script averages over energy, so counts and shares are approximate.", "A shell's centre is the mean energy of the middle 80% of its filled states, over all its element's atoms, and its marks are the means around their 10% and 90% points. Its count includes its share of the bonds, so a formally empty shell has one too.", "Energies are from the Fermi level, and states are counted down to −12 eV, or −17 for Ga 4s and Ga 4p. A shell may have gaps between its marks, so its centre is a mean and needn't be a level. Weight in a distant band can pull a mark far out, and the centre too.", "Densities of states are of both spins, and are converged to about 5%, except beside narrow peaks and in dips. Those at the Fermi level are averaged over about 0.1 eV, so beside a steep edge they take in its tail.", "The rest of the states lies in shells that aren't named, such as most elements' outer s, or in no orbital, as between the atoms. Most metals' empty p shells aren't projected on, so their neighbours' counts and shares take in part of that weight."], "structure": {"cell": {"a": 4.143, "b": 9.69, "c": 13.525}, "sites": [["Mg", "4c", 0, 0.1463, 0.25], ["Mg", "8f", 0, 0.4228, 0.1124], ["Cu", "8f", 0, 0.2888, 0.6053], ["Ga", "4c", 0, 0.8574, 0.25], ["Ga", "8f", 0, 0.1232, 0.0392]], "relaxed_in": "r²SCAN", "starting_structure": "a calculated one from the Alexandria database"}, "values": {"filled_shells": {"Cu 3d": {"electrons_per_atom": 9.7, "centre_eV": -3.68, "lower_mark_eV": -4.4, "upper_mark_eV": -2.9}, "Ga 4s": {"electrons_per_atom": 1.5, "centre_eV": -6.48, "lower_mark_eV": -9.2, "upper_mark_eV": -1.8}, "Ga 4p": {"electrons_per_atom": 3.0, "centre_eV": -2.99, "lower_mark_eV": -6.7, "upper_mark_eV": -0.6}}, "states_at_the_fermi_level_per_eV_per_atom": 0.31, "mean_states_per_eV_per_atom_in_ranges_from_the_fermi_level": {"−1.5 to 0 eV": 0.34, "−0.3 to 0 eV": 0.3, "0 to 0.3 eV": 0.32, "0 to 1.5 eV": 0.28}, "shares_at_the_fermi_level_percent": {"Ga 4p": 64, "Ga 4s": 7, "Cu 3d": 7, "the rest": 23}, "states_at_the_fermi_level_per_eV_per_atom_of_its_element": {"Cu 3d": 0.083, "Ga 4s": 0.058, "Ga 4p": 0.52}}, "ground_state": {"method": "r²SCAN", "program": "our DFT code", "energy_above_hull_meV_per_atom": 45, "magnetic_order": "none"}, "notes_on_the_results": {"notes": ["Within 1.5 eV of the Fermi level the density of states, per eV and atom and averaged over about 0.1 eV, is highest (0.43) at −1.30 eV. Within 1.5 eV of the Fermi level it is lowest (0.23) at +1.45 eV."]}, "run_times": {"this_property": ["Our DFT code, r²SCAN single point with density of states (16 atoms, 243 k-points, 1,445-point k-mesh for the density of states): 49 s on 16 vCPUs (AMD EPYC)."]}}